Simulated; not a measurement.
{"formula": "ScFeNiP2", "space_group": "I-4m2", "property": "magnetic ground state among collinear orders", "method": {"name": "r²SCAN", "program": "dft", "known_error": "On metals of V to Ni other than oxides and halides in our tests, it told rightly whether a magnet has a net moment or is an antiferromagnet in 82 of 96, made strong magnets' net moments 14% too large on average, and gave moments to 13 of 22 that have no magnetic order. Its competing phases and elements may have used any of our builds. Put on one zero, their energies agreed within 0.13 meV per atom in nine of ten, but about one magnetic run in fifty ended in another state."}, "notes": ["The moments are spins alone, and a site's is that within a sphere whose radius is about 0.4 of its atom's shortest bond.", "Moments that are too large can reverse the polarisation's sign, as they do in iron.", "r²SCAN puts the magnetic metals Cr, Fe and Co too low in energy beside many of their compounds, so one that has been made can seem unstable, most of all where that element is among its competing phases.", "In our tests r²SCAN made most magnetic metals' net moments too large, a few by over half. A weak moment can be several times too large, and even a large one may not be real."], "caution": "Some of these results are doubtful; see the notes after them.", "values": {"magnetic_order": "ferromagnetic", "kind_of_order_is_decided_in_this_method": false, "net_moment_μB_per_formula_unit": 1.62, "magnetisation_T": 0.29, "site_moments_μB": {"Fe": 1.45, "Ni": 0.23}, "spin_polarisation_at_fermi_level_percent": -2, "list_of_orders": [{"order": "parallel spins", "energy_meV_per_magnetic_atom": 0}, {"order": "spins opposed in none of the Fe–Fe pairs at 3.75 Å and 2/3 at 5.31 Å", "energy_meV_per_magnetic_atom": 5.4}, {"order": "spins opposed in all of the Fe–Fe pairs at 3.75 Å and 1/3 at 5.31 Å", "energy_meV_per_magnetic_atom": 24}, {"order": "spins opposed in 1/4 of the Fe–Fe pairs at 3.75 Å and 1/3 at 5.31 Å", "energy_meV_per_magnetic_atom": 37}]}, "structure": {"cell": {"a": 3.753, "c": 9.211}, "sites": [["Sc", "2a", 0, 0, 0], ["Fe", "2c", 0, 0.5, 0.25], ["Ni", "2d", 0, 0.5, 0.75], ["P", "4e", 0, 0, 0.378]], "relaxed_in": "r²SCAN", "starting_structure": "a calculated one from the Open Quantum Materials Database"}, "ground_state": {"method": "r²SCAN", "program": "dft", "energy_above_hull_meV_per_atom": 40}, "notes_on_the_results": {"notes": ["By their coarse meshes of k-points, the list's energies can be several meV off.", "The polarisation is averaged over about 0.1 eV, and is negative since it favours the minority spin.", "The magnetic order is undecided, since the lowest states are too close to rank with confidence. One of them has opposed spins and no net moment, and the values are for another.", "This is the lowest state found from ten collinear starts. The list's distances and energies, per Fe, are from rougher runs with fewer k-points, on the structure relaxed from parallel spins. With the full k-points, and relaxed only where that promised a gain, the best other state lies 3.4 meV per Fe higher. The list leaves out further states, from +96 up."]}}